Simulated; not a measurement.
{"formula": "Cs2Gd4Cu4S9", "space_group": "C2/m", "property": "Bader charges", "method": {"name": "r²SCAN, with Bader's analysis of the density", "program": "our DFT code", "known_error": "In our tests on over 100 crystals, our DFT code's and VASP's mean charges of an element differed by 0.01 e in the median, and by about 0.3 e at most, in perchlorates, where our DFT code's match a calculation with all the electrons."}, "notes": ["Sites are numbered by element in the order of the structure's list, and are given only where an element's atoms differ by 0.05 e or more.", "A Bader charge is not an oxidation state: in a salt it's usually smaller, and in an alloy it also counts how the atoms share the space.", "Our own script averages the atoms' charges, and gives any maximum of the density on a bond between two like atoms of a non-metal or metalloid to those atoms.", "The remaining notes are on the crystal's structure and ground state.", "r²SCAN can choose the wrong magnetic order, or give one to a crystal that really has none."], "structure": {"cell": {"a": 14.094, "b": 3.998, "c": 16.351, "beta": 108.05}, "sites": [["Cs", "4i", 0.0286, 0, 0.7676], ["Gd", "4i", 0.2293, 0, 0.6016], ["Gd", "4i", 0.3467, 0, 0.9466], ["Cu", "4i", 0.2397, 0, 0.218], ["Cu", "4i", 0.4304, 0, 0.5378], ["S", "2a", 0, 0, 0], ["S", "4i", 0.1415, 0, 0.4276], ["S", "4i", 0.2925, 0, 0.0965], ["S", "4i", 0.3334, 0, 0.7751], ["S", "4i", 0.3966, 0, 0.3832]], "relaxed_in": "r²SCAN", "starting_structure": "a calculated one from the Open Quantum Materials Database"}, "values": {"mean_charges_e": {"Cs": 0.79, "Gd": 1.9, "Cu": 0.45, "S": -1.22}, "charges_of_unlike_sites_e": {"Cu1": 0.43, "Cu2": 0.48, "S1": -1.38, "S2": -1.22, "S3": -1.26, "S4": -1.16, "S5": -1.17}, "mean_basin_volumes_Å3": {"Cs": 33.0, "Gd": 16.6, "Cu": 14.2, "S": 27.6}}, "ground_state": {"method": "r²SCAN", "program": "our DFT code", "energy_above_hull_meV_per_atom": 6, "magnetic_order": "antiferromagnetic"}, "notes_on_the_results": {"notes": ["The remaining notes are on the crystal's structure and ground state.", "At its size, the gap in r²SCAN is typically 20 to 40% too narrow, by our tests, and can be under half the real one."]}, "run_times": {"this_property": ["Our DFT code, r²SCAN single point with Bader charges (19 atoms, 120 k-points, spin-polarised): 2.9 min on 16 vCPUs (Intel Xeon)."]}}